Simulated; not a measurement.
{"formula": "CsLiTl2Se2", "space_group": "Pmc2_1", "property": "orbital make-up of the electronic states", "method": {"name": "r²SCAN+rVV10, with Löwdin's projections of the states", "program": "our DFT code", "known_error": "In our tests on 61 crystals, our DFT code and VASP agreed within 0.05 eV on a centre and 1 point on a share nine times in ten, but another choice of orbitals often changes a share by 10 to 60% of itself, and typically moves a centre by 0.1 eV, or by 0.3 for an early metal's d and 0.7 for a metal's p."}, "notes": ["Our DFT code projects the states on free atoms' orbitals, made orthogonal by Löwdin's method, and our own script averages over energy, so counts and shares are approximate.", "A shell's centre is the mean energy of the middle 80% of its filled states, over all its element's atoms, and its marks are the means around their 10% and 90% points. Its count includes its share of the bonds, so a formally empty shell has one too.", "Energies are from the valence-band top, and states are counted down to −17 eV. A shell may have gaps between its marks, so its centre is a mean and needn't be a level. Weight in a distant band can pull a mark far out, and the centre too.", "The shares of the highest filled and the lowest empty state are means over any states that are degenerate with them. Those within 0.3 eV can differ, since a flatter band nearby can outweigh that state.", "The rest of the states lies in shells that aren't named, such as most elements' outer s, or in no orbital, as between the atoms. Most metals' empty p shells aren't projected on, so their neighbours' counts and shares take in part of that weight.", "The empty d shell of Cs isn't projected on, so the other atoms' shares take in part of that weight.", "These states are calculated without spin–orbit coupling, which would split Cs 5p, Se 4p and Tl 6p.", "The remaining notes are on the crystal's structure and ground state.", "The gap in r²SCAN+rVV10 is typically 20 to 30% too narrow, by our tests.", "With spin–orbit coupling a gap in r²SCAN+rVV10 is usually too narrow, so it needn't be nearer the real one than the gap without."], "structure": {"cell": {"a": 4.429, "b": 11.155, "c": 7.645}, "sites": [["Cs", "2a", 0, 0.025, 0], ["Li", "2b", 0.5, 0.2506, 0.4136], ["Tl", "2a", 0, 0.368, 0.6599], ["Tl", "2b", 0.5, 0.3904, 0.0305], ["Se", "2a", 0, 0.2785, 0.2703], ["Se", "2b", 0.5, 0.1907, 0.7291]], "relaxed_in": "r²SCAN+rVV10", "starting_structure": "a calculated one from the Alexandria database"}, "values": {"filled_shells": {"Cs 5p": {"electrons_per_atom": 6.0, "centre_eV": -8.34, "lower_mark_eV": -8.8, "upper_mark_eV": -8.0}, "Tl 6s": {"electrons_per_atom": 1.7, "centre_eV": -4.56, "lower_mark_eV": -6.1, "upper_mark_eV": -0.5}, "Tl 6p": {"electrons_per_atom": 1.2, "centre_eV": null, "lower_mark_eV": null, "upper_mark_eV": -0.6}, "Se 4p": {"electrons_per_atom": 4.9, "centre_eV": -1.27, "lower_mark_eV": -3.3, "upper_mark_eV": -0.3}}, "shares_within_0.3_eV_of_the_valence_band_top_percent": {"Se 4p": 71, "Tl 6s": 17, "Tl 6p": 7, "the rest": 5}, "shares_within_0.3_eV_of_the_conduction_band_bottom_percent": {"Tl 6p": 62, "Se 4p": 16, "Tl 6s": 4, "the rest": 18}, "shares_of_the_highest_filled_state_percent": {"Se 4p": 66, "Tl 6s": 25, "Tl 6p": 6, "the rest": 3}, "shares_of_the_lowest_empty_state_percent": {"Tl 6p": 61, "Se 4p": 9, "Tl 6s": 1, "the rest": 28}}, "ground_state": {"method": "r²SCAN+rVV10", "program": "our DFT code", "energy_above_hull_meV_per_atom": 56, "magnetic_order": "none"}, "notes_on_the_results": {"notes": ["Part of Tl 6p lies far down, among the s bands, which pull its lower mark down to −10.6 eV, and can pull its centre too, which comes out at −2.98 eV, so neither is given as a value.", "The highest energy at which Cs 5p holds most of the states is −7.72 eV, and the next band begins 1.40 eV above that."]}, "run_times": {"this_property": ["Our DFT code, r²SCAN+rVV10 single point with density of states (12 atoms, 72 k-points, 520-point k-mesh for the density of states): 46 s on 16 vCPUs (Intel Xeon)."]}}